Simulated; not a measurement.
{"formula": "BaMg2Al2N4", "space_group": "Cm", "property": "piezoelectric response", "method": {"name": "r²SCAN, from the Berry phases and stresses of strained cells, the Born charges and the vibrations at Γ, at 0 K", "program": "our DFT code", "known_error": "In our tests of r²SCAN on three crystals like wurtzite, d₃₃ was 2 to 20% from the measured one, and a soft crystal's coefficients, or those whose electrons' and atoms' parts largely cancel, can be much further off."}, "notes": ["The coefficients are the independent ones of one domain, in Voigt's notation, with x along a and y in the plane of a and b. e is for a held strain, and d for a free crystal. Both change sign in the inverted crystal.", "The remaining notes are on the crystal's structure and ground state.", "The gap in r²SCAN is typically 20 to 30% too narrow, by our tests."], "caution": "The crystal's structure or ground state is in some doubt; see the notes after the results.", "values": {"largest_longitudinal_e_C_per_m2": 0.25, "largest_longitudinal_d_pC_per_N": 1.1, "largest_shear_d_pC_per_N": 2.0, "size_of_hydrostatic_d_pC_per_N": 0.8, "largest_longitudinal_g_mV_m_per_N": 8.4, "largest_thickness_coupling_k2_percent": 0.2, "largest_shear_thickness_coupling_k2_percent": 0.3, "largest_clamped_film_e31f_C_per_m2": 0.18, "largest_harvesting_figure_GPa": 0.25, "e_C_per_m2": {"e11": -0.11, "e12": -0.08, "e13": -0.03, "e15": -0.05, "e24": 0.02, "e26": -0.21, "e31": -0.14, "e32": -0.04, "e33": -0.02, "e35": -0.15}, "d_pC_per_N": {"d11": -0.5, "d12": -0.2, "d13": 0.1, "d15": -0.6, "d24": 0.3, "d26": -1.9, "d31": -0.8, "d32": 0.0, "d33": 0.2, "d35": -1.6}, "elastic_constants_GPa": {"C11": 235, "C12": 87.4, "C13": 73.8, "C22": 273, "C23": 89.5, "C33": 228, "C44": 103, "C55": 106, "C66": 108, "C15": -14.8, "C25": 0.0, "C35": 10.1, "C46": 2.0}}, "structure": {"cell": {"a": 11.581, "b": 3.387, "c": 8.254, "beta": 134.47}, "sites": [["Ba", "2a", 0, 0, 0], ["Mg", "2a", 0.1838, 0, 0.8214], ["Mg", "2a", 0.3785, 0, 0.5513], ["Al", "2a", 0.6459, 0, 0.4567], ["Al", "2a", 0.8155, 0, 0.1887], ["N", "2a", 0.2256, 0, 0.6176], ["N", "2a", 0.4151, 0, 0.2161], ["N", "2a", 0.6161, 0, 0.8714], ["N", "2a", 0.7601, 0, 0.357]], "relaxed_in": "r²SCAN", "starting_structure": "a calculated one, made by putting other elements into a structure from the Materials Project or the Crystallography Open Database and relaxing it with the learned potential PET-OMat"}, "ground_state": {"method": "r²SCAN", "program": "our DFT code", "energy_above_hull_meV_per_atom": 6, "magnetic_order": "none"}, "repeats": [{"of": "piezoelectricity", "report": ["VASP relaxed the crystal again, and strained it with its atoms held, for the stress, the forces and the Berry phase in r²SCAN. Its vibrations at Γ and Born charges then give the atoms' shifts and what they add. The electronic permittivity, on which k² and g rest in part, is our DFT code's.", "Piezoelectric stress coefficients, with x along a and y in the plane of a and b: e₁₁ = −0.11, e₁₂ = −0.09, e₁₃ = −0.04, e₁₅ = −0.06, e₂₄ = 0.02, e₂₆ = −0.21, e₃₁ = −0.15, e₃₂ = −0.04, e₃₃ = −0.02 and e₃₅ = −0.14 C/m². In the same axes, an inverted copy of the crystal has the opposite signs.", "Elastic constants, with the atoms free and no field: C₁₁ = 238, C₁₂ = 88.4, C₁₃ = 74.3, C₂₂ = 275, C₂₃ = 90.6, C₃₃ = 231, C₄₄ = 104, C₅₅ = 107, C₆₆ = 109, C₁₅ = −15.7, C₂₅ = 0.1, C₃₅ = 10.8 and C₄₆ = 2.1 GPa.", "The longitudinal e is largest in size along (x, y, z) = (0.77, 0.00, 0.64), at −0.25 C/m². Of that, +0.06 comes from the electrons with the atoms held, and −0.31 from the atoms' shifts, to which the vibration at 625 cm⁻¹ (76% N and 20% Al, by kinetic energy) gives −0.29.", "A plate's most nearly longitudinal thickness vibration has a coupling k² of up to 0.2%, with the plate's normal along (x, y, z) = (0.81, 0.00, 0.58). Along it, the static permittivity with the cell held is 14.8, and the stiffness against stretching is 247 GPa. A shear thickness vibration's k² is up to 0.3%, with the normal along (x, y, z) = (0.13, 0.95, 0.29). Its motion is along (x, y, z) = (0.98, −0.18, 0.05), with an e of 0.19 C/m² in size and a stiffness at zero field of 106 GPa. The static permittivity along that normal is 13.2.", "In a film that its substrate holds in the plane, the transverse coefficient e₃₁,f, which is the charge on its faces for a stretch in the plane, is up to 0.19 C/m² in size, with the film's normal along (x, y, z) = (−0.22, −0.22, 0.95). With that normal, e₃₁,f is −0.19 C/m² for a stretch along (x, y, z) = (0.97, −0.15, 0.19), against −0.03 for one across that. Of the −0.19, +0.07 comes from the electrons with the atoms held, and −0.26 from the atoms' shifts, to which the vibration at 246 cm⁻¹ (71% Mg and 17% N, by kinetic energy) gives −0.21. The harvesting figure e₃₁,f²/ε is up to 0.26 GPa, with the normal along (x, y, z) = (−0.34, 0.66, 0.67), where e₃₁,f is 0.18 C/m² in size and the film's relative permittivity is 14.4.", "In size, the largest longitudinal d is 1.1 pC/N, along (x, y, z) = (0.81, 0.00, 0.59). The largest voltage coefficient g of a plate with electrodes on its faces, which is d over the free crystal's permittivity, both along its normal, is 8.5 mV m/N, along (x, y, z) = (0.82, 0.00, 0.58). The largest shear coefficient of any cut is 2.0 pC/N in size, with the field along (x, y, z) = (0.34, 0.00, 0.94), and the shear in a plane that contains the field. The hydrostatic coefficient, which is the polarisation that an equal pressure on all sides gives, is 0.8 pC/N in size.", "The repeat of the piezoelectricity took the electronic permittivity from our DFT code, so it doesn't test that."], "run_times": {"this_calculation": ["The learned potential PET-OMat, finite-difference Hessian to precondition DFT's relaxation (9 atoms): 15 s on 4 vCPUs (AMD EPYC).", "Our DFT code, r²SCAN DFPT Γ-point phonons, permittivity and Born charges with their ground state (9 atoms, 144 k-points, further k-points of its own for the field's response): 14 s on 16 vCPUs (AMD EPYC)."]}}], "notes_on_the_results": {"notes": ["The longitudinal e is largest in size along (x, y, z) = (0.76, 0.00, 0.65), at −0.25 C/m². Of that, +0.07 comes from the electrons with the atoms held, and −0.32 from the atoms' shifts, to which the vibration at 621 cm⁻¹ (76% N and 20% Al, by kinetic energy) gives −0.29.", "A plate's most nearly longitudinal thickness vibration has a coupling k² of up to 0.2%, with the plate's normal along (x, y, z) = (0.80, 0.00, 0.61). Along it, the static permittivity with the cell held is 15.0, and the stiffness against stretching is 247 GPa. A shear thickness vibration's k² is up to 0.3%, with the normal along (x, y, z) = (0.12, 0.95, 0.29). Its motion is along (x, y, z) = (0.98, −0.17, 0.06), with an e of 0.20 C/m² in size and a stiffness at zero field of 105 GPa. The static permittivity along that normal is 13.4.", "In a film that its substrate holds in the plane, the transverse coefficient e₃₁,f, which is the charge on its faces for a stretch in the plane, is up to 0.18 C/m² in size, with the film's normal along (x, y, z) = (−0.25, 0.00, 0.97). With that normal, e₃₁,f is −0.18 C/m² for a stretch along (x, y, z) = (0.97, 0.00, 0.25), against −0.03 for one across that. Of the −0.18, +0.09 comes from the electrons with the atoms held, and −0.27 from the atoms' shifts, to which the vibration at 244 cm⁻¹ (71% Mg and 17% N, by kinetic energy) gives −0.21. The harvesting figure e₃₁,f²/ε is up to 0.25 GPa, with the normal along (x, y, z) = (−0.36, 0.65, 0.66), where the film's relative permittivity is 14.6.", "In size, the largest longitudinal d is 1.1 pC/N, along (x, y, z) = (0.80, 0.00, 0.60). The largest voltage coefficient g of a plate with electrodes on its faces, which is d over the free crystal's permittivity, both along its normal, is 8.4 mV m/N, along (x, y, z) = (0.81, 0.00, 0.58). The largest shear coefficient of any cut is 2.0 pC/N in size, with the field along (x, y, z) = (0.32, 0.00, 0.95), and the shear in a plane that contains the field. The hydrostatic coefficient, which is the polarisation that an equal pressure on all sides gives, is 0.8 pC/N in size.", "The remaining notes are on the crystal's structure and ground state.", "The crystal lies 6 meV per atom above another structure of this formula, one from our own calculations in space group P4/m."]}, "run_times": {"this_property": ["Our DFT code, r²SCAN DFPT Γ-point phonons, permittivity and Born charges with their ground state (9 atoms, 144 k-points, further k-points of its own for the field's response): 28 s on 16 vCPUs (AMD EPYC).", "Our DFT code, r²SCAN single point with Berry-phase polarisation, 5 runs (9 atoms, 8×8×8 k-mesh): 29 to 31 s each on 4 vCPUs (AMD EPYC), summing to 2.5 min.", "Our DFT code, r²SCAN single point with Berry-phase polarisation, 4 runs (9 atoms, 8×8×8 k-mesh): 12 to 19 s each on 16 vCPUs (AMD EPYC), summing to 58 s.", "Together these used 33 vCPU-minutes."]}}